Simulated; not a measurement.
{"formula": "Mg2VN3", "space_group": "Cmc2_1", "property": "lattice thermal conductivity", "of": {"temperature_K": 300}, "method": {"name": "the phonons' Boltzmann equation with three-phonon, four-phonon and isotope scattering, and wave-like tunnelling between branches, on forces from r²SCAN", "program": "The DFT code, phono3py 4.13 and FourPhonon 1.3, with our own scripts for the force constants", "known_error": "In our test of r²SCAN near 300 K on 44 crystals that are bonded in three dimensions, it lay typically 13% above single crystals' measured values and 50% above polycrystals', and one in ten was off by a factor of 2."}, "notes": ["The conductivity is a mean over directions, for the perfect lattice as it is at 0 K, whether or not that survives to this temperature.", "The force constants were fitted to the forces in 118 randomly displaced supercells, with Born charges found by perturbation theory with r²SCAN.", "The strongest bonds set the cubic forces' share, which says little of a loosely held atom.", "The carriers' medians are weighted by the heat that each mode carries, and that of the free path needn't be the product of the other two. These medians follow whichever modes still carry the heat, so more scattering can raise them.", "Branches are counted from the lowest at each wavevector.", "The phonons' mesh has 810 wavevectors, and a listed mode's share of the heat is that of all its equivalent wavevectors together. The modes nearest Γ also stand for the longer waves that the mesh misses, so their shares, and those of the lowest frequencies, depend on the mesh.", "Tunnelling between branches is in the conductivity, and is left out of the shares of the heat and of the medians.", "The grains' walls are taken to scatter every phonon. The values by axis within one grain include tunnelling.", "The crystal is taken as perfectly ordered, and any mixing of its elements on one kind of site, as in a solid solution, would usually lower the conductivity, and greatly if their masses differ widely.", "An element's sites are numbered in the order in which the structure lists them.", "Wavevectors q are in the reciprocal axes of the conventional cell.", "The remaining notes are on the crystal's structure and ground state.", "The gap in r²SCAN is typically 20 to 30% too narrow, by our tests."], "values": {"conductivity_W_per_m_K": 35, "conductivity_by_axis_W_per_m_K": {"a": 30, "b": 36, "c": 38}, "isotopically_pure_conductivity_W_per_m_K": 36, "conductivity_in_100_nm_grains_W_per_m_K": 19, "conductivity_by_axis_within_one_100_nm_grain_W_per_m_K": {"a": 16, "b": 18, "c": 23}, "frequency_below_which_heat_is_carried_in_100_nm_grains_cm-1": {"50%": 160, "90%": 302}, "percent_of_heat_by_the_lowest_three_branches_in_100_nm_grains": 53, "lattice_thermal_diffusivity_mm2_per_s": 14, "isochoric_heat_capacity_MJ_per_m3_K": 2.4, "heat_carriers": {"median_free_path_nm": 88, "median_speed_km_per_s": 4.5, "median_lifetime_ps": 16, "percent_of_heat_capacity_that_carries_half_the_heat": 1.6}, "frequency_below_which_heat_is_carried_cm-1": {"50%": 110, "90%": 263}, "percent_of_heat_by_frequency_cm-1": {"0 to 50": 13, "50 to 100": 30, "100 to 150": 23, "150 to 200": 13, "200 to 250": 8, "250 to 300": 6, "300 to 350": 3, "over 350": 3}, "percent_of_heat_by_branch": {"1": 20, "2": 26, "3": 26, "4": 4, "5": 4, "6": 4, "7 to 36": 17}, "modes_that_carry_the_most_heat": [{"branch": 3, "at": "q = (0, 1/9, 0)", "equivalent_wavevectors": 2, "frequency_cm-1": 55, "speed_km_per_s": 8.4, "lifetime_ps": 91, "percent_of_heat": 2.3}, {"branch": 3, "at": "q = (1/5, 1/9, 1/9)", "equivalent_wavevectors": 8, "frequency_cm-1": 100, "speed_km_per_s": 8.3, "lifetime_ps": 26, "percent_of_heat": 2.2}, {"branch": 3, "at": "q = (0, 1/9, 1/9)", "equivalent_wavevectors": 4, "frequency_cm-1": 81, "speed_km_per_s": 8.5, "lifetime_ps": 44, "percent_of_heat": 2.1}, {"branch": 3, "at": "q = (1/5, 1/9, 0)", "equivalent_wavevectors": 4, "frequency_cm-1": 77, "speed_km_per_s": 8.1, "lifetime_ps": 49, "percent_of_heat": 2.1}, {"branch": 3, "at": "q = (1/5, 0, 1/9)", "equivalent_wavevectors": 4, "frequency_cm-1": 83, "speed_km_per_s": 8.4, "lifetime_ps": 37, "percent_of_heat": 1.8}, {"branch": 2, "at": "q = (0, 1/9, 0)", "equivalent_wavevectors": 2, "frequency_cm-1": 32, "speed_km_per_s": 5.0, "lifetime_ps": 190, "percent_of_heat": 1.7}, {"branch": 2, "at": "q = (1/5, 1/9, 1/9)", "equivalent_wavevectors": 8, "frequency_cm-1": 57, "speed_km_per_s": 4.7, "lifetime_ps": 61, "percent_of_heat": 1.7}, {"branch": 3, "at": "q = (1/5, 0, 0)", "equivalent_wavevectors": 2, "frequency_cm-1": 59, "speed_km_per_s": 8.5, "lifetime_ps": 57, "percent_of_heat": 1.6}], "heat_capacity_weighted_anharmonic_linewidth_percent_of_frequency": 0.78, "cubic_forces_at_classical_thermal_displacements_percent_of_harmonic": 14, "four_phonon_percent_of_heat_carrying_phonons_scattering": 3, "tunnelling_percent_of_conductivity": 1}, "structure": {"cell": {"a": 9.849, "b": 5.788, "c": 5.05}, "sites": [["Mg", "8b", 0.1648, 0.1661, 0], ["V", "4a", 0, 0.3361, 0.4943], ["N", "4a", 0, 0.3641, 0.1296], ["N", "8b", 0.1484, 0.1839, 0.5824]], "relaxed_in": "r²SCAN", "starting_structure": "a calculated one from the Materials Project"}, "ground_state": {"method": "r²SCAN", "program": "dft", "energy_above_hull_meV_per_atom": 0, "magnetic_order": "none"}, "notes_on_the_results": {"notes": ["The conductivity would be 3% higher without four-phonon scattering, and 3% lower in the relaxation-time approximation.", "Our own correction for the longest sound waves, which phono3py's mesh samples poorly, gives 11% of the conductivity.", "By the fitted force constants, the lowest optical mode at Γ is 201 cm⁻¹, moving the atoms mostly along a, with 49% of its kinetic energy on Mg, 30% on N (22% on N2) and 21% on V; and the lowest mode of the waves that double the cell, at q = (0, 0, 1/2), is 109 cm⁻¹, with 62% of its kinetic energy on Mg and 35% on N (26% on N2). A mode can be low because its atoms are heavy, so these shares needn't show which atom is held most loosely.", "A separate calculation of its harmonic spectrum, by frozen waves, found no imaginary mode at its own wavevectors."]}, "run_times": {"this_property": ["Drawing of randomly displaced supercells: 2 s on 4 vCPUs (AMD EPYC).", "r²SCAN single point, 101 runs: from 7 s (36 atoms, 9 k-points) to 92 s (60 atoms, 2×2×2 k-mesh) on 4 vCPUs, summing to 34 min.", "r²SCAN single point, 21 runs: from 7 s (60 atoms, 12 k-points) to 18 s (60 atoms, 9 k-points) on 16 vCPUs, summing to 4.3 min.", "r²SCAN DFPT permittivity and Born charges with their ground state (12 atoms, 96 k-points, further k-points of its own for the field's response): 7 s on 16 vCPUs (AMD EPYC).", "phono3py and FourPhonon, phonon Boltzmann transport with three-phonon scattering and randomly sampled four-phonon processes, after a fit of force constants to given forces (12 atoms, 810 three-phonon q-points): 6.0 min on 16 vCPUs (AMD EPYC).", "Together these used 5.0 vCPU-hours."]}}